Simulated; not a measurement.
{"formula": "BaSr3Pu2N6", "space_group": "C2/m", "property": "orbital make-up of the electronic states", "method": {"name": "r²SCAN, with Löwdin's projections of the states", "program": "our DFT code", "known_error": "In our tests on 61 crystals, our DFT code and VASP agreed within 0.05 eV on a centre and 1 point on a share nine times in ten, but another choice of orbitals often changes a share by 10 to 60% of itself, and typically moves a centre by 0.1 eV, or by 0.3 for an early metal's d and 0.7 for a metal's p."}, "notes": ["Our DFT code projects the states on free atoms' orbitals, made orthogonal by Löwdin's method, and our own script averages over energy, so counts and shares are approximate.", "A shell's centre is the mean energy of the middle 80% of its filled states, over all its element's atoms, and its marks are the means around their 10% and 90% points. Its count includes its share of the bonds, so a formally empty shell has one too.", "What a shell has below the lowest energy that is counted, as in the 2s bands of N, O and F, is left out, so its count can be short.", "Energies are from the valence-band top, and states are counted down to −12 eV, or −17 for Ba 5p. A shell may have gaps between its marks, so its centre is a mean and needn't be a level. Weight in a distant band can pull a mark far out, and the centre too.", "In reality the 5f states of Pu are much changed by spin–orbit coupling and by correlation, which are left out, so their figures are only a rough guide.", "The shares of the highest filled and the lowest empty state are means over any states that are degenerate with them. Those within 0.3 eV can differ, since a flatter band nearby can outweigh that state.", "The rest of the states lies in shells that aren't named, such as most elements' outer s, or in no orbital, as between the atoms. Most metals' empty p shells aren't projected on, so their neighbours' counts and shares take in part of that weight.", "The empty d shells of Ba and Sr are projected on for the shares, and not for the counts.", "The d shells of Ba, Sr and Pu are wide enough to take in part of the neighbours' states, so their weight in the filled states can be too high.", "These states are calculated without spin–orbit coupling, which would split Ba 5p.", "The remaining notes are on the crystal's structure and ground state.", "A partly filled 5f shell has several states in r²SCAN, and a calculation can end in one that is up to 0.1 eV per atom above the lowest, with another gap and another ranking of the magnetic orders.", "r²SCAN puts the filled 5f levels of plutonium too high and the empty ones too low, so the real gap may be much wider than r²SCAN's.", "With spin–orbit coupling a gap in r²SCAN is usually too narrow, so it needn't be nearer the real one than the gap without.", "r²SCAN can choose the wrong magnetic order, or give one to a crystal that really has none."], "caution": "The crystal's structure or ground state is in some doubt; see the notes after the results.", "structure": {"cell": {"a": 15.577, "b": 3.743, "c": 7.491, "beta": 102.42}, "sites": [["Ba", "2a", 0, 0, 0], ["Sr", "2c", 0, 0, 0.5], ["Sr", "4i", 0.3309, 0, 0.157], ["Pu", "4i", 0.3262, 0, 0.6667], ["N", "4i", 0.1738, 0, 0.1335], ["N", "4i", 0.1909, 0, 0.6013], ["N", "4i", 0.458, 0, 0.71]], "relaxed_in": "r²SCAN", "starting_structure": "a calculated one from the Alexandria database"}, "values": {"filled_shells": {"Ba 5p": {"electrons_per_atom": 5.9, "centre_eV": -12.63, "lower_mark_eV": -13.8, "upper_mark_eV": -10.3}, "Pu 6d": {"electrons_per_atom": 1.9, "centre_eV": -2.81, "lower_mark_eV": -4.7, "upper_mark_eV": -1.5}, "Pu 5f": {"electrons_per_atom": 5.0, "centre_eV": -1.36, "lower_mark_eV": -2.7, "upper_mark_eV": -0.4}, "N 2p": {"electrons_per_atom": 4.2, "centre_eV": -2.27, "lower_mark_eV": -3.4, "upper_mark_eV": -0.9}}, "shares_within_0.3_eV_of_the_valence_band_top_percent": {"N 2p": 45, "Pu 5f": 40, "Sr 4d": 7, "Pu 6d": 2, "Ba 5d": 1, "the rest": 5}, "shares_within_0.3_eV_of_the_conduction_band_bottom_percent": {"Pu 5f": 65, "Sr 4d": 12, "N 2p": 10, "Ba 5d": 5, "Pu 6d": 3, "the rest": 4}, "shares_of_the_highest_filled_state_percent": {"N 2p": 45, "Pu 5f": 41, "Pu 6d": 5, "Sr 4d": 2, "Ba 5d": 1, "the rest": 6}, "shares_of_the_lowest_empty_state_percent": {"Pu 5f": 57, "Sr 4d": 19, "Ba 5d": 9, "N 2p": 7, "Pu 6d": 5, "the rest": 4}}, "ground_state": {"method": "r²SCAN", "program": "our DFT code", "energy_above_hull_meV_per_atom": 46, "magnetic_order": "antiferromagnetic"}, "notes_on_the_results": {"notes": ["The highest energy at which Ba 5p holds most of the states is −12.44 eV, with no empty range between that and the next filled states.", "The remaining notes are on the crystal's structure and ground state.", "The ground state's moments on plutonium are the spins alone, without the orbital moments that spin–orbit coupling brings. The real moments on plutonium, and their order, may be quite different, or they may vanish."]}, "run_times": {"this_property": ["Our DFT code, r²SCAN single point with density of states, 2 runs (24 atoms, 96 k-points, 480-point k-mesh for the density of states, spin-polarised): 2.4 to 2.5 min each on 16 vCPUs (Intel Xeon).", "Of these, the runs added for the analysis of the shells (methods run: r²SCAN) used 40 vCPU-minutes.", "Of these, the runs added for the analysis of the band edges (methods run: r²SCAN) used 38 vCPU-minutes.", "A calculation may also rest on runs that weren't added for it."]}}